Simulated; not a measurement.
{"formula": "Ba2MgWN4", "space_group": "Pmmn", "property": "relaxed structure and formation energy", "method": {"name": "r²SCAN", "program": "dft", "known_error": "On compounds other than oxides and halides in our tests, it missed measured formation enthalpies by 0.06 eV per atom and volumes by 1.6% on average. Its competing phases and elements may have used any of our builds. Put on one zero, their energies agreed within 0.13 meV per atom in nine of ten, but about one magnetic run in fifty ended in another state."}, "notes": ["A learned potential took the relaxation's first steps, and DFT finished it. No distortion of lower symmetry was looked for, except any that an order of spins or orbitals brings, so the crystal may be unstable against one.", "The values with spin–orbit coupling rest on a further run, with no atom moved. All the others leave it out.", "The hull is built from a list of measured and predicted phases of these elements, in the same method. Most of those were relaxed by a learned potential and then loosely by DFT, which in a few left the potential's cell as it was.", "In our tests the cohesive energies of 22 transition metals missed by 0.4 eV per atom on average, and a compound carries its elements' errors in proportion.", "A label such as N1 counts that element's sites, in the structure's order.", "The formation energy is relative to bcc Ba, hcp Mg, bcc W and N₂ molecules.", "Our list of phases has no other structure of this formula, so none was compared.", "The gap in r²SCAN is typically 20 to 30% too narrow, by our tests."], "caution": "Some of these results are doubtful; see the notes after them.", "structure": {"origin_choice": 2, "cell": {"a": 6.089, "b": 7.202, "c": 6.541}, "sites": [["Ba", "4e", 0.25, -0.0004, 0.2453], ["Mg", "2a", 0.25, 0.25, 0.6912], ["W", "2b", 0.25, 0.75, 0.6872], ["N", "4e", 0.25, 0.5237, 0.8342], ["N", "4f", 0.5078, 0.25, 0.4851]], "relaxed_in": "r²SCAN", "before_relaxation": {"source": "a calculated one from the Alexandria database", "space_group": "Pmmn", "origin_choice": 2, "cell": {"a": 6.137, "b": 7.3, "c": 6.585}, "sites": [["Ba", "4e", 0.25, 0, 0.2467], ["Mg", "2a", 0.25, 0.25, 0.6926], ["W", "2b", 0.25, 0.75, 0.6875], ["N", "4e", 0.25, 0.5241, 0.8343], ["N", "4f", 0.5073, 0.25, 0.4858]]}}, "values": {"formation_energy_eV_per_atom": -1.079, "energy_above_hull_meV_per_atom": 39, "cohesive_energy_eV_per_atom": 5.19, "band_gap_eV": 1.64, "gap_is_direct": false, "least_direct_gap_eV": 1.81, "density_g_per_cm3": 6.24, "volume_Å3_per_atom": 17.93, "magnetic_order": "none", "formation_energy_with_spin_orbit_eV_per_atom": -1.073, "band_gap_with_spin_orbit_eV": 1.64, "least_direct_gap_with_spin_orbit_eV": 1.81, "dimensions_of_bonding": 3, "is_polar": false, "nearest_neighbours_Å": {"W–N": 1.86, "Mg–N": 2.07, "Ba–N": 2.69}, "neighbours": {"Ba": "7 N at 2.69 to 3.09 Å", "Mg": "4 N (2 at 2.07 and 2 at 2.18 Å) [MgN₄, with angles of 99, 106 and 129°]", "W": "4 N (2 at 1.86 and 2 at 1.89 Å) [WN₄ tetrahedron, angles 105 to 119°]", "N1": "1 W at 1.89 Å, 1 Mg at 2.18 Å and 3 Ba (1 at 2.69 and 2 at 3.09 Å)", "N2": "1 W at 1.86 Å, 1 Mg at 2.07 Å and 4 Ba (2 at 2.86 and 2 at 2.92 Å)"}, "shortest_distances_of_other_pairs_Å": {"Ba–W": 3.4, "Ba–Mg": 3.43, "Ba–Ba": 3.59, "Mg–W": 3.6}, "lowest_mixture_of_other_formulas": [{"formula": "Ba3WN4", "space_group": "Pbca", "share_of_atoms": 0.667, "formation_energy_eV_per_atom": -1.139, "structure_is_from": "the Materials Project"}, {"formula": "Mg3WN4", "space_group": "Pmn2_1", "share_of_atoms": 0.333, "formation_energy_eV_per_atom": -1.076, "structure_is_from": "OQMD"}], "energy_above_that_mixture_meV_per_atom": 39}, "notes_on_the_results": {"notes": ["In a separate calculation of its elastic constants at 0 K, a strain lowered the structure's energy, so it came out mechanically unstable. These values are for it undistorted.", "Through its 7 N, Ba shares edges with 6 Ba, 3 Mg and 3 W, and corners with 6 Ba, 1 Mg and 1 W. Through its 4 N, Mg shares edges with 6 Ba, and corners with 2 Ba and 4 W. Through its 4 N, W shares edges with 6 Ba, and corners with 2 Ba and 4 Mg.", "No moments survive from a start with parallel spins.", "The band gap is indirect, from the zone-boundary point k = (0, 0, 0.5) to Γ. The least direct gap lies at a point near k = (0, 0, 0.4). Here k is in the reciprocal axes of the conventional cell."]}, "run_times": {"relaxation_and_ground_state": ["The learned potential PET-MAD, first guess at the structure, which DFT may not use (16 atoms): 9 s on 4 vCPUs (Intel Xeon).", "r²SCAN single point, 3 runs (16 atoms): from 8 s (24 k-points) to 17 s (150 k-points) on 4 vCPUs (AMD EPYC), summing to 40 s.", "r²SCAN relaxation (16 atoms, 36 k-points, 6 steps): 20 s on 4 vCPUs (AMD EPYC).", "r²SCAN single point with band energies (16 atoms, 36 k-points, bands at 73 k-points): 9 s on 16 vCPUs (AMD EPYC).", "r²SCAN single point with band energies, 2 runs (16 atoms, 36 k-points): 10 s (bands at 7 k-points) and 13 s (bands at 17 k-points) on 4 vCPUs (AMD EPYC).", "r²SCAN+SOC single point with band energies (16 atoms, 24 k-points, bands at 14 k-points): 13 s on 16 vCPUs (AMD EPYC).", "Together these used 12 vCPU-minutes."]}}